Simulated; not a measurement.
{"formula": "TbBi2O4Br", "space_group": "P4/mmm", "property": "infrared spectrum", "method": {"name": "r²SCAN, from the harmonic vibrations at Γ and the Born charges", "program": "our DFT code", "known_error": "In our tests of r²SCAN on 200 measured infrared and Raman lines of 41 crystals, half of the frequencies were within 1.6% and nine in ten within 7%, soft ones worst, but no intensity was compared with a measurement; none of those tests used our PAW files with 4f in the core."}, "notes": ["By symmetry, the optical modes are 2A1g + B1g + 3Eg, seen in Raman spectra alone; 3A2u + 4Eu, seen in infrared spectra alone; and B2u, seen in neither.", "Only a few kinds of bond are examined in naming a mode's motion, so it may also stretch others.", "The lines are at their harmonic, transverse frequencies. Stability away from Γ wasn't calculated. Intensities are areas, averaged over directions and for a mole of the formula as it's written. A relative one has the largest as 100, and is null where symmetry forbids the line. Brackets give the direction of the field that is absorbed. Only the main shares of the kinetic energy are given.", "The values leave out spin–orbit coupling.", "The remaining notes are on the crystal's structure and ground state.", "Tb is calculated as trivalent, with its 4f electrons held in the core, so their moment and levels are left out. Its PAW file is pslibrary's, regenerated with an added f projector that was set by agreement with VASP.", "Tb's filled 4f level can really lie above the anions' bands, and narrow the gap greatly.", "The gap in r²SCAN is typically 20 to 30% too narrow, by our tests.", "With spin–orbit coupling a gap in r²SCAN is usually too narrow, so it needn't be nearer the real one than the gap without.", "The ground state's values with spin–orbit coupling are our DFT code's without it, plus the changes that VASP finds in r²SCAN, since our DFT code can't add it with our PAW files that hold 4f electrons in the core."], "caution": "The crystal's structure or ground state is in some doubt; see the notes after the results.", "structure": {"cell": {"a": 3.886, "c": 9.265}, "sites": [["Tb", "1a", 0, 0, 0], ["Bi", "2h", 0.5, 0.5, 0.2683], ["O", "4i", 0, 0.5, 0.1497], ["Br", "1b", 0, 0, 0.5]], "relaxed_in": "r²SCAN", "starting_structure": "a measured one from the Crystallography Open Database"}, "values": {"infrared_active_lines": 7, "strongest_line_cm-1": 269, "its_intensity_km_per_mol": 4567, "total_intensity_km_per_mol": 7037, "highest_polar_longitudinal_frequency_cm-1": 534, "lines": [{"frequency_cm-1": 59, "symmetry": "Eg", "relative_intensity": null, "raman_active": true, "kinetic_energy": "Bi 96%"}, {"frequency_cm-1": 68, "symmetry": "Eu (⊥ c)", "relative_intensity": 6, "raman_active": false, "kinetic_energy": "Br 88%"}, {"frequency_cm-1": 79, "symmetry": "A2u (∥ c)", "relative_intensity": 3, "raman_active": false, "kinetic_energy": "Br 86%"}, {"frequency_cm-1": 107, "symmetry": "Eu (⊥ c)", "relative_intensity": 1, "raman_active": false, "kinetic_energy": "Tb 70%, Bi 28%"}, {"frequency_cm-1": 123, "symmetry": "A1g", "relative_intensity": null, "raman_active": true, "kinetic_energy": "Bi 96%"}, {"frequency_cm-1": 195, "symmetry": "A2u (∥ c)", "relative_intensity": 0, "raman_active": false, "kinetic_energy": "Tb 65%, Bi 33%"}, {"frequency_cm-1": 269, "symmetry": "Eu (⊥ c)", "relative_intensity": 100, "raman_active": false, "kinetic_energy": "O 89%", "motion": "stretches Tb–O and Bi–O"}, {"frequency_cm-1": 277, "symmetry": "Eg", "relative_intensity": null, "raman_active": true, "kinetic_energy": "O 96%", "motion": "stretches Bi–O"}, {"frequency_cm-1": 310, "symmetry": "B2u", "relative_intensity": null, "raman_active": false, "kinetic_energy": "O 100%", "motion": "stretches Tb–O and Bi–O"}, {"frequency_cm-1": 417, "symmetry": "A2u (∥ c)", "relative_intensity": 30, "raman_active": false, "kinetic_energy": "O 91%", "motion": "stretches Tb–O and Bi–O"}, {"frequency_cm-1": 431, "symmetry": "B1g", "relative_intensity": null, "raman_active": true, "kinetic_energy": "O 100%", "motion": "stretches Tb–O and Bi–O"}, {"frequency_cm-1": 458, "symmetry": "Eu (⊥ c)", "relative_intensity": 14, "raman_active": false, "kinetic_energy": "O 100%", "motion": "stretches Bi–O"}, {"frequency_cm-1": 463, "symmetry": "Eg", "relative_intensity": null, "raman_active": true, "kinetic_energy": "O 100%", "motion": "stretches Tb–O and Bi–O"}, {"frequency_cm-1": 543, "symmetry": "A1g", "relative_intensity": null, "raman_active": true, "kinetic_energy": "O 96%", "motion": "stretches Tb–O and Bi–O"}]}, "ground_state": {"method": "r²SCAN", "program": "our DFT code", "energy_above_hull_meV_per_atom": 0, "magnetic_order_without_4f_moments": "none"}, "notes_on_the_results": {"notes": ["The Born charges, as means over directions and each element's atoms, are 4.23 for Tb, 4.33 for Bi, −2.76 for O and −1.85 for Br. A line's dipole needn't follow from the mean Born charges, since their principal values run from 2.79 to 5.10 for Bi and from −3.86 to −2.18 for O.", "The remaining notes are on the crystal's structure and ground state.", "The ground state's band edges weren't searched for again with spin–orbit coupling, so its gap with that may be too wide."]}, "run_times": {"this_property": ["Our DFT code, r²SCAN DFPT Γ-point phonons, permittivity and Born charges with their ground state (8 atoms, 100 k-points, 400-point k-mesh for the field's response in a reduced basis, 1,176-point k-mesh for the sum of the electric susceptibility): 80 s on 16 vCPUs (AMD EPYC)."]}}